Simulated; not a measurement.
{"formula": "KPuSn2Cl8", "space_group": "P-1", "property": "orbital make-up of the electronic states", "method": {"name": "r²SCAN+U (U = 1 eV on Pu), with Löwdin's projections of the states", "program": "dft", "known_error": "We haven't tested it with a U on an f shell, and without a U another choice of orbitals often changes a share by 10 to 60% of itself, and typically moves a centre by 0.1 eV, or by 0.3 for an early metal's d and 0.7 for a metal's p."}, "notes": ["The DFT code projects the states on free atoms' orbitals, made orthogonal by Löwdin's method, and our own script averages over energy, so counts and shares are approximate.", "A shell's centre is the mean energy of the middle 80% of its filled states, over all its element's atoms, and its marks are the means around their 10% and 90% points. Its count includes its share of the bonds, so a formally empty shell has one too.", "Energies are from the valence-band top, and states are counted down to −12 eV, or −17 for K 3p, Pu 6d, Sn 5s, Sn 5p and Cl 3p. A shell may have gaps between its marks, so its centre is a mean and needn't be a level. Weight in a distant band can pull a mark far out, and the centre too.", "The U lowers the filled states of the shell that it acts on and raises the empty ones, so these figures depend on its size.", "In reality the 5f states of Pu are much changed by spin–orbit coupling and by correlation, which are left out, so their figures are only a rough guide.", "The shares of the highest filled and the lowest empty state are means over any states that are degenerate with them. Those within 0.3 eV can differ, since a flatter band nearby can outweigh that state.", "The rest of the states lies in shells that aren't named, such as most elements' outer s, or in no orbital, as between the atoms. Most metals' empty p shells aren't projected on, so their neighbours' counts and shares take in part of that weight.", "The d shell of Pu is wide enough to take in part of the neighbours' states, so its weight in the filled states can be too high.", "These states are calculated without spin–orbit coupling, which would split Sn 5p.", "The remaining notes are on the crystal's structure and ground state.", "With spin–orbit coupling a gap in r²SCAN+U is usually too narrow, so it needn't be nearer the real one than the gap without.", "r²SCAN+U can choose the wrong magnetic order, or give one to a crystal that really has none."], "caution": "The crystal's structure or ground state is in some doubt; see the notes after the results.", "values": {"filled_shells": {"K 3p": {"electrons_per_atom": 6.0, "centre_eV": -12.45, "lower_mark_eV": -12.5, "upper_mark_eV": -12.4}, "Pu 6d": {"electrons_per_atom": 1.7, "centre_eV": null, "lower_mark_eV": null, "upper_mark_eV": -2.1}, "Pu 5f": {"electrons_per_atom": 5.2, "centre_eV": -0.54, "lower_mark_eV": -2.2, "upper_mark_eV": 0.0}, "Sn 5s": {"electrons_per_atom": 1.9, "centre_eV": -4.6, "lower_mark_eV": -7.6, "upper_mark_eV": -0.6}, "Sn 5p": {"electrons_per_atom": 1.3, "centre_eV": null, "lower_mark_eV": null, "upper_mark_eV": -1.3}, "Cl 3p": {"electrons_per_atom": 5.5, "centre_eV": -2.54, "lower_mark_eV": -4.0, "upper_mark_eV": -1.5}}, "shares_within_0.3_eV_of_the_valence_band_top_percent": {"Pu 5f": 86, "Cl 3p": 11, "Sn 5s": 2, "Sn 5p": 1, "the rest": 1}, "shares_within_0.3_eV_of_the_conduction_band_bottom_percent": {"Pu 5f": 92, "Cl 3p": 5, "Sn 5p": 1, "the rest": 2}, "shares_of_the_highest_filled_state_percent": {"Pu 5f": 96, "Cl 3p": 3, "the rest": 1}, "shares_of_the_lowest_empty_state_percent": {"Pu 5f": 92, "Sn 5p": 3, "Cl 3p": 3, "the rest": 2}, "other_spins_edge_below_the_valence_band_top_eV": 0.42, "other_spins_edge_above_the_conduction_band_bottom_eV": 1.4, "top_and_bottom_have_opposite_spins": false}, "structure": {"cell": {"a": 6.201, "b": 6.797, "c": 9.148, "alpha": 87.06, "beta": 88.55, "gamma": 89.04}, "sites": [["K", "1a", 0, 0, 0], ["Pu", "1b", 0, 0, 0.5], ["Sn", "2i", 0.5109, 0.4923, 0.2459], ["Cl", "2i", 0.2149, 0.8148, 0.2789], ["Cl", "2i", 0.2508, 0.3297, 0.4564], ["Cl", "2i", 0.2666, 0.877, 0.7225], ["Cl", "2i", 0.2698, 0.3654, 0.0552]], "relaxed_in": "r²SCAN+U (U = 1 eV on Pu)", "starting_structure": "a calculated one from the Alexandria database"}, "ground_state": {"method": "r²SCAN+U", "program": "dft", "energy_above_hull_meV_per_atom": 41, "magnetic_order": "ferromagnetic", "kind_of_order_is_decided_in_this_method": false}, "notes_on_the_results": {"notes": ["Part of Pu 6d lies far down, among the s bands, which pull its lower mark down to −14.9 eV, and can pull its centre too, which comes out at −5.72 eV, so neither is given as a value.", "Part of Sn 5p lies far down, among the s bands, which pull its lower mark down to −14.8 eV, and can pull its centre too, which comes out at −4.65 eV, so neither is given as a value.", "The highest energy at which K 3p holds most of the states is −12.38 eV, and the next band begins 5.75 eV above that.", "The remaining notes are on the crystal's structure and ground state.", "The ground state's moments on plutonium are the spins alone, without the orbital moments that spin–orbit coupling brings. The real moments on plutonium, and their order, may be quite different, or they may vanish.", "The magnetic order is undecided, since the lowest states are too close to rank with confidence.", "The electrons with a U may settle in several states, and this is the lowest that a search found in this cell."]}, "run_times": {"this_property": ["r²SCAN+U single point with density of states (12 atoms, 48 k-points, 432-point k-mesh for the density of states, spin-polarised): 3.5 min on 16 vCPUs (Intel Xeon)."]}}